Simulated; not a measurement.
{"formula": "KGa3I8", "space_group": "C2/m", "property": "relaxed structure and formation energy", "method": {"name": "r²SCAN+rVV10", "program": "our DFT code"}, "notes": ["The values with spin–orbit coupling rest on a further run, with no atom moved. All the others leave it out. In our tests on six compounds, our DFT code and VASP differed by 0.01 eV per atom on average in the coupling's effect on the formation energy.", "The hull is built from a list of measured and predicted phases of these elements, in the same method. Most of those were relaxed by a learned potential and then loosely by DFT, which in a few left the potential's cell as it was.", "A label such as Ga1 counts that element's sites, in the structure's order.", "The formation energy is relative to bcc K, α-Ga and solid I₂.", "Our list of phases has no other structure of this formula, so none was compared.", "The gap of a halide in r²SCAN+rVV10 is typically 25 to 35% too narrow, by our tests."], "values": {"formation_energy_eV_per_atom": -0.682, "energy_above_hull_meV_per_atom": 56, "cohesive_energy_eV_per_atom": 2.49, "band_gap_eV": 2.08, "gap_is_direct": false, "least_direct_gap_eV": 2.3, "density_g_per_cm3": 4.04, "volume_Å3_per_atom": 43.24, "magnetic_order": "none", "formation_energy_with_spin_orbit_eV_per_atom": -0.67, "band_gap_with_spin_orbit_eV": 2.06, "least_direct_gap_with_spin_orbit_eV": 2.24, "dimensions_of_bonding": 3, "is_polar": false, "nearest_neighbours_Å": {"Ga–I": 2.54, "K–I": 3.56}, "neighbours": {"K": "6 I (4 at 3.56 and 2 at 3.66 Å)", "Ga1": "6 I (2 at 3.22 and 4 at 3.30 Å) [GaI₆ octahedron, angles 79 to 101°]", "Ga2": "4 I (1 at 2.54, 1 at 2.55 and 2 at 2.58 Å) [GaI₄ tetrahedron, angles 107 to 118°]", "I1": "2 Ga at 2.54 and 3.22 Å (127° apart)", "I2": "1 Ga at 2.55 Å and 1 K at 3.66 Å", "I3": "2 Ga at 2.58 and 3.30 Å and 1 K at 3.56 Å"}, "lowest_mixture_of_other_formulas": [{"formula": "KGaI3", "space_group": "P2_1/c", "share_of_atoms": 0.417, "formation_energy_eV_per_atom": -1.038, "structure_is_from": "OQMD"}, {"formula": "GaI3", "space_group": "P2_1/c", "share_of_atoms": 0.333, "formation_energy_eV_per_atom": -0.543, "structure_is_from": "the Materials Project"}, {"formula": "GaI2", "space_group": "C2/m", "share_of_atoms": 0.25, "formation_energy_eV_per_atom": -0.499, "structure_is_by_analogy": true}], "energy_above_that_mixture_meV_per_atom": 56}, "structure": {"cell": {"a": 11.631, "b": 8.374, "c": 10.684, "beta": 94.32}, "sites": [["K", "2a", 0, 0, 0], ["Ga", "2c", 0, 0, 0.5], ["Ga", "4i", 0.4037, 0, 0.7369], ["I", "4i", 0.2773, 0, 0.5321], ["I", "4i", 0.3064, 0, 0.9429], ["I", "8j", 0.0356, 0.2517, 0.7375]], "relaxed_in": "r²SCAN+rVV10", "before_relaxation": {"source": "a calculated one from the Alexandria database", "space_group": "C2/m", "cell": {"a": 12.594, "b": 8.62, "c": 10.844, "beta": 92.31}, "sites": [["K", "2a", 0, 0, 0], ["Ga", "2c", 0, 0, 0.5], ["Ga", "4i", 0.3817, 0, 0.7396], ["I", "4i", 0.259, 0, 0.5443], ["I", "4i", 0.291, 0, 0.9477], ["I", "8j", 0.0074, 0.2577, 0.7322]]}}, "notes_on_the_results": {"notes": ["DFT reaches this structure both by itself and after a learned potential has taken the relaxation's first steps. No distortion of lower symmetry was looked for, except any that an order of spins or orbitals brings, so the crystal may be unstable against one.", "Through its 6 I, Ga1 shares corners with 6 Ga (Ga–I–Ga 118 to 127°). Through its 4 I, Ga2 shares corners with 3 Ga (Ga–I–Ga 118 to 127°). That count leaves out K.", "The GaI₂ in the mixture lies 15 meV per atom below a measured form, which is in space group R3c (COD 1537330).", "No moments survive from a start with parallel spins.", "The band gap is indirect, from a point near k = (0, 0.4, 0) to a point near k = (0.9, 0, −0.22). The least direct gap lies at a point near k = (0.2, 0, 0.25). Here k is in the reciprocal axes of the conventional cell."], "on_the_method": {"known_error": "On compounds with a large volume per atom in our tests, it missed measured formation enthalpies by 0.06 eV per atom and volumes by 1.7% on average. Its competing phases and elements may have used any of our builds. Put on one zero, their energies agreed within 0.13 meV per atom in nine of ten, but about one magnetic run in fifty ended in another state."}}, "run_times": {"relaxation_and_ground_state": ["The learned potential PET-MAD, first guess at the structure, which DFT may not use (12 atoms): 17 s on 4 vCPUs (AMD EPYC).", "Our DFT code, r²SCAN+rVV10 single point, 3 runs (12 atoms): from 22 s (16 k-points) to 27 s (18 k-points, spin-polarised) on 4 vCPUs (Intel Xeon), summing to 76 s.", "Our DFT code, r²SCAN+rVV10 relaxation, 4 runs (12 atoms): from 7 s (16 k-points, 2 steps) to 18 s (16 k-points, 8 steps) on 16 vCPUs (Intel Xeon), summing to 58 s.", "Our DFT code, r²SCAN+rVV10 single point with band energies, 2 runs (12 atoms, 24 k-points): 12 s (bands at 42 k-points) and 17 s (bands at 56 k-points) on 16 vCPUs (Intel Xeon).", "Our DFT code, r²SCAN+rVV10 single point with band energies, 2 runs (12 atoms, 24 k-points, bands at 11 k-points): 13 to 19 s each on 4 vCPUs (Intel Xeon).", "Our DFT code, r²SCAN+rVV10+SOC single point with band energies (12 atoms, 16 k-points, bands at 13 k-points): 19 s on 16 vCPUs (Intel Xeon).", "Together these used 37 vCPU-minutes."]}}